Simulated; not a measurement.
{"formula": "Ba2MgWO6", "space_group": "Fm-3m", "property": "surface energy and band edges", "of": {"face": "(1 0 0)", "terminations": ["MgWO4, with O at 1.93 Å beneath it as cut", "O, with 2 Ba at 0.10 Å beneath it as cut"]}, "method": {"name": "r²SCAN on a slab, with HSE06 for the band edges that are marked so", "program": "dft", "known_error": "In our tests on ten faces, ionisation energies were on average 0.4 eV off in HSE06 and 0.8 in r²SCAN, and up to 1.1 and 1.7 too low (MgO), and seven faces' affinities 0.3 and 0.4 eV off on average, and up to 0.9 and 1.2; the surface energy is untested."}, "notes": ["The band edges are the crystal's own, and leave out the face's states in the gap, which either side may hold.", "The cut breaks 24.3 Ba–O (2.87 Å), 3.0 Mg–O (2.13 Å) and 3.0 W–O (1.93 Å) bonds per nm², for the two new faces together.", "The slab's two sides differ, so its energy and stress are their means, and any pair of numbers is in the order of the terminations.", "The slab is bare and stoichiometric. A learned potential (PET-OMat) chose its cut and starting positions, from which r²SCAN relaxed it, with its middle held. A reconstruction may have been missed.", "The values leave out spin–orbit coupling.", "The remaining notes are on the crystal's structure and ground state.", "In a wide-gap oxide of Ti, V, Nb, Ta, Mo or W, the gap in r²SCAN is typically 0 to 15% below the measured edge of absorption, by our tests."], "values": {"mean_surface_energy_J_per_m2": 1.24, "ionisation_energy_eV": [6.6, 4.24], "electron_affinity_eV": [3.27, 0.91], "ionisation_energy_hse06_eV": [7.31, 4.9], "electron_affinity_hse06_eV": [2.97, 0.56], "filled_surface_states_above_valence_top_eV": 1.06, "mean_tensile_surface_stress_averaged_over_directions_N_per_m": 1.8, "outer_atoms_move_out_from_slab_middle_A": [{"Mg": -0.03, "W": -0.2, "O": -0.01}, {"O": 0.01}]}, "structure": {"cell": {"a": 8.113}, "sites": [["Ba", "8c", 0.25, 0.25, 0.25], ["Mg", "4a", 0, 0, 0], ["W", "4b", 0.5, 0.5, 0.5], ["O", "24e", 0.262, 0, 0]], "relaxed_in": "r²SCAN", "starting_structure": "a measured one from the Crystallography Open Database", "slab": {"atoms": 50, "thickness_A": 20.3, "surface_cell": {"a": 5.74, "b": 5.74, "gamma": 90.0}}}, "ground_state": {"method": "r²SCAN", "program": "dft", "energy_above_hull_meV_per_atom": 0, "magnetic_order": "none"}, "notes_on_the_results": {"notes": ["Another cut of this face gives 1.29 J/m²."]}, "run_times": {"this_property": ["The learned potential PET-OMat, first guess at the structure, which DFT may not use (10 atoms): 10 s on 4 vCPUs (AMD EPYC).", "The learned potential PET-OMat, screening and relaxations of candidate slabs, 3 runs (at most 128 atoms): from 71 s (1 face) to 6.4 min (7 faces) on 16 vCPUs (AMD EPYC), summing to 9.6 min.", "r²SCAN relaxation in a fixed cell, 8 runs (cell with vacuum): from 13 s (30 atoms, 9 k-points, 5 steps) to 57 s (100 atoms, 6 k-points, 8 steps) on 16 vCPUs (AMD EPYC), summing to 3.3 min.", "r²SCAN single point, 11 runs: from 9 s (10 atoms, 96 k-points) to 2.1 min (50 atoms, 16 k-points, cell with vacuum) on 4 vCPUs, summing to 7.3 min.", "r²SCAN single point, 5 runs (cell with vacuum): from 19 s (60 atoms, 12 k-points) to 45 s (100 atoms, 12 k-points) on 16 vCPUs (AMD EPYC), summing to 2.0 min.", "r²SCAN single point with band energies, 4 runs (cell with vacuum): from 42 s (50 atoms, 16 k-points, bands at 17 k-points) to 1.8 min (100 atoms, 12 k-points, bands at 18 k-points) on 16 vCPUs (AMD EPYC), summing to 4.1 min.", "r²SCAN single point with band energies (10 atoms, 4×4×4 k-mesh, bands at 1 k-point): 6 s on 4 vCPUs (AMD EPYC).", "HSE06 single point (10 atoms, 4×4×4 k-mesh): 11 s on 16 vCPUs (AMD EPYC).", "HSE06 single point, 4 runs (cell with vacuum): from 2.2 min (30 atoms, 9 k-points) to 19 min (60 atoms, 6 k-points) on 16 vCPUs (AMD EPYC), summing to 31 min.", "Together these used 14 vCPU-hours.", "These runs were for 4 cuts of its faces together."]}}